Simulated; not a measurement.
{"fragment": "cyclo[CH(SiCl2)CHCHCHCH]", "formula": "SiC5H5Cl2", "face": "NiSi(010)", "about": "Part of a network of reactions for the thermal atomic layer deposition of NiSi on itself. The slab was cut from the crystal at rev-vdW-DF2's lattice (a = 5.156, b = 3.364, c = 5.600 Å), and is 6.7 Å thick, with its lowest 40% of atoms held and Ni and Si outermost. In rev-vdW-DF2 its surface energy is 16% above that of the lowest face that was tried, (111), at chemical potentials midway between those of the film's equilibria with its two neighbouring solids. In rev-vdW-DF2's tests of this slab with Cl, CO and an adatom, a finer k-mesh than the energies' moved an energy of adsorption by up to 0.01 eV (0.9%), a wider cell (where the site was the same) by 0.05 eV (3.9%), and more held layers by 0.03 eV (2.3%), where the percentages are of those energies' mean size. Large adsorbates in the wide cell also shift the top atoms sideways, by up to 0.5 Å, which those tests don't cover. ", "method": "Plane-wave PAW DFT. rev-vdW-DF2 made the structures and vibrations, from starts that learned potentials proposed, and r²SCAN+rVV10, optB88-vdW and RPBE are single points on those structures. optB88-vdW is close kin to rev-vdW-DF2, so their agreement shows little, and RPBE has no dispersion, so it binds large fragments too weakly. A star marks what is adsorbed. Each fragment is alone in its cell on a clean face, where a film that grows is crowded and rough. Energies are electronic, with no zero-point energy unless they say so. The slab is Ni40Si40, with its lowest 32 atoms held, in a cell of 1.16 nm² by 22.5 Å, with a dipole correction. Its k-mesh is 2×2 shifted for structures and 3×3 shifted for energies, which are extrapolated from a Gaussian smearing of 0.2 eV. Each energy had a search for lower electronic states. rev-vdW-DF2's also tested for a magnet, and the other methods have spin only where it found one. Free molecules and solids were relaxed in rev-vdW-DF2 too, in cells and meshes of their own, and each method has one cutoff for them and the slab. Atoms count as bonded within 1.22 times the sum of their covalent radii plus 0.1 Å, and hollows of different stacking aren't told apart. Wavenumbers are with the slab held still, so by the reduced mass the stretch of a bond to one of its atoms is too low, by up to about half where that atom is much the lighter.", "search": "The learned potential PET-MAD relaxed 112 starts, which were made by docking it at random sites. It then tried 96 changes to the lowest. Another learned potential relaxed 144 more starts. DFT relaxed 5 of the proposed structures.", "known_errors": ["Against 9 binding energies of H, O and small molecules on Ru, Rh and Ir, derived from measurements, the mean absolute error was 0.33 eV (29% of the mean size) in rev-vdW-DF2, 0.49 (43%) in r²SCAN+rVV10, 0.33 (29%) in optB88-vdW and 0.29 (25%) in RPBE. In rev-vdW-DF2, all of them were too strong. RPBE's error is mostly that of NH₃ and two alkanes, which it binds too weakly or not at all. In rev-vdW-DF2, 7 differences between them of over 0.2 eV (0.61 on average) were 25% off, and 100% had the right sign. So rev-vdW-DF2 missed our pass mark (0.2 eV and 25%, with differences under 50% off and 85% right in sign). Trends between faces are barely tested. No measured case had a halogen, a precursor or a large ligand, or was on Mo or a compound.", "A random 75 early fragments were searched again, about three times as hard and from another seed. In rev-vdW-DF2 that found a state over 0.1 eV lower (3% of a mean formation energy) in 6 of them, by at most 0.8 eV. The larger ones among them had had about 50 to 65 starts on PET-MAD, where later ones have 112."], "first_starts_that_became_something_else_on_PET-MAD": {"cyclo[CH(SiCl)CHCHCHCH]* + Cl*": 5, "cyclo[CCHCH(SiCl2)CHCH]* + H*": 4, "cyclo[CCHCH(SiCl)CHCH]* + Cl* + H*": 1, "[Cl][Si]1([Cl])[CH]2[CH][CH][CH][CH]21*": 1, "others": 2}, "formation_energy_eV": {"reaction": "2 HCl(g) + SiH4(g) + 5 CH4(g) → cyclo[CH(SiCl2)CHCHCHCH]* + 10.5 H2(g)", "rev-vdW-DF2": 1.49, "r²SCAN+rVV10": 1.82, "optB88-vdW": 1.51, "RPBE": 4.19, "range": "2.70 eV, 120% of their mean size (0.33 eV without RPBE)", "signs": "agree"}, "in_rev-vdW-DF2": {"bonded": "Si to 1 Ni; C to 1 Si (×2); C to 1 Ni (×2)", "bonds_to_the_slab_Å": {"Si2–Ni(s)": [2.22], "C6–Si(s)": [1.94], "C8–Si(s)": [1.96], "C10–Ni(s)": [2.24], "C12–Ni(s)": [2.21]}, "own_bonds_Å": {"Cl1–Si2": 2.14, "Si2–Cl3": 2.1, "Si2–C4": 1.9, "C4–C6": 1.55, "C6–C8": 1.56, "C8–C10": 1.51, "C4–C12": 1.51, "C10–C12": 1.38}, "bader_charge_e": -1.24, "bader_charges_e": {"Cl1": -0.73, "Si2": 2.05, "Cl3": -0.75, "C4": -0.61, "C6": -0.59, "C8": -0.59, "C10": -0.1, "C12": -0.11}, "work_function_eV": {"clean": 5.01, "with_it": 4.74}, "d_band_centre_of_the_bonded_atoms_when_clean_eV": -1.77, "largest_move_of_a_slab_atom_Å": 0.33, "poses_and_their_eV_above_it_on_the_structures_mesh": [["Si to 1 Ni; C to 1 Si (×2); C to 1 Ni (×2)", 0.0], ["Cl to 1 Ni; Si to 2 Ni; C to 1 Si (×2); C to 1 Ni (×2)", 0.04], ["Cl to 1 Ni; Si to 1 Si; C to 1 Si (×2); C to 1 Ni (×2)", 0.07], ["Cl to 1 Ni; Si to 2 Ni and 1 Si; C to 1 Si (×2); C to 1 Ni (×2)", 0.14], ["Cl to 1 Ni; Si to 1 Si; C to 1 Si (×2); C to 2 Ni; C to 1 Ni", 0.18]], "structure_Å": "Cl1 0.00 0.00 2.57; Si2 -0.91 1.87 2.07; Cl3 -2.55 2.03 3.37; C4 0.31 3.22 2.64; H5 0.56 3.12 3.71; C6 1.55 3.30 1.72; H7 2.37 2.64 2.00; C8 1.93 4.82 1.69; H9 2.58 5.08 2.55; C10 0.58 5.45 1.86; H11 0.44 6.53 1.92; C12 -0.35 4.56 2.36; H13 -1.30 4.85 2.81; Ni(s) -1.30 2.07 -0.10; Si(s) 0.84 3.00 -0.06; Si(s) 2.89 5.43 0.10; Ni(s) -0.73 4.73 0.20"}, "run_times": ["a search for a fragment's poses with the learned potential PET-MAD (93 atoms): 961 s on 16 vCPUs (AMD EPYC).", "relaxations with a learned potential, and not DFT (93 atoms): 20 s on one shared H100.", "rev-vdW-DF2 relaxation of a slab, 6 runs (80 to 93 atoms): 40 to 133 s each on 16 vCPUs (AMD EPYC, Intel Xeon).", "rev-vdW-DF2 single point on a slab, with a search for lower electronic states, 4 runs (80 to 93 atoms): 25 to 560 s each on 16 vCPUs (AMD EPYC, Intel Xeon).", "r²SCAN+rVV10 single point on a slab, with a search for lower electronic states, 2 runs (80 to 93 atoms): 243 to 285 s each on 16 vCPUs (AMD EPYC, Intel Xeon).", "optB88-vdW single point on a slab, with a search for lower electronic states, 2 runs (80 to 93 atoms): 48 s each on 16 vCPUs (AMD EPYC, Intel Xeon).", "RPBE single point on a slab, with a search for lower electronic states, 2 runs (80 to 93 atoms): 28 to 53 s each on 16 vCPUs (AMD EPYC).", "rev-vdW-DF2 force constants of an adsorbate by finite differences in the DFT code, 3 runs (93 atoms): 638 to 1,149 s each on 16 vCPUs (AMD EPYC, Intel Xeon)."]}